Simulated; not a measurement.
{"formula": "Li2MgBr4", "space_group": "Cmmm", "property": "point defect", "of": {"defect": "Li on Mg's site"}, "method": {"name": "r²SCAN supercell at one k-point, searched from several starting structures in PBEsol, corrected for its size, and set against HSE06's band edges", "program": "VASP 6.6.1, with our DFT code for the band edges and the permittivity, and pydefect 0.10.1 for the correction", "known_error": "This sort of defect wasn't checked systematically, but donors' levels deeper than 0.1 eV were 0.4 eV from measured ones on average, and anion vacancies' 0.6 eV, and localised holes were up to 0.8 eV too deep; formation energies were 0.5 eV off for Schottky and Frenkel pairs, nearly all in halides, and a like calculation of neutral oxygen vacancies was 0.8 eV off."}, "notes": ["Charges from +3 to −1 were calculated, in a supercell of 56 atoms whose images lie 11.0 Å apart. There, at one mean-value k-point, away from Γ, VASP relaxed 15 defect structures with PBEsol, and then, with r²SCAN, the best at each charge that the defect held. A relaxation stops, often at its first step in the second functional, once it is predicted to gain under 4 meV more in the first or 8 meV in the second, and that gain is counted. One that runs out of steps may have up to 50 meV left. The size correction (after Kumagai and Oba) uses a static permittivity of 9.3 to 10.4 by axis.", "Aligned by the mean electrostatic potential, HSE06's valence-band top lies 0.47 eV below r²SCAN's, and its conduction-band bottom 0.06 eV below r²SCAN's, whose gap is 5.39 eV with the supercell's settings. Unless it is said below, a deep level stays put while those edges move, so its depth changes by that edge's shift.", "The remaining notes are on the crystal's structure and ground state.", "The gap of a halide in r²SCAN is typically 25 to 35% too narrow, by our tests."], "caution": "Some of these results are doubtful; see the notes after them.", "values": {"host_band_gap_eV": 5.8, "stable_charges": [0, -1], "further_charges_may_be_stable": true, "transition_levels": [{"charges": "0/-1", "above_valence_band_eV": 1.5, "below_conduction_band_eV": 4.31, "kind": "hole localised at the defect"}], "formation_energy_with_fermi_level_at_valence_band_top_eV": {"0": 1.42, "-1": 2.92}, "formation_energy_with_fermi_level_in_mid_gap_eV": 0.02, "growth_for_these_energies": {"favours_the_defect": "most", "chemical_potentials_from_elements_at_0_K_eV": {"Li": -2.4, "Mg": -2.99}, "in_equilibrium_with": ["Br₂ gas at 1000 K and 1 bar", "solid LiBr from the Materials Project", "solid MgBr₂ from the Materials Project"]}, "opposite_growth": {"chemical_potentials_from_elements_at_0_K_eV": {"Li": -0.91, "Mg": 0.0}, "in_equilibrium_with": ["elemental Mg", "solid LiBr from the Materials Project", "solid MgBr₂ from the Materials Project"], "adds_to_formation_energy_eV": 1.49}, "unpaired_electrons": {"0": 1, "-1": 0}, "capture_of_a_carrier": {"charge_before": 0, "captures": "electron", "zero_phonon_line_eV": 4.31, "relaxation_energy_eV": 1.43, "mean_phonon_energy_meV": 26, "huang_rhys_factor": 55.4, "classical_barrier_to_nonradiative_capture_eV": 1.44, "emission_peak_if_radiative_eV": 2.88, "emission_width_at_300_K_eV": 0.67}}, "structure": {"cell": {"a": 7.791, "b": 11.025, "c": 3.864}, "sites": [["Li", "4e", 0.25, 0.25, 0], ["Mg", "2c", 0.5, 0, 0.5], ["Br", "4g", 0.2615, 0, 0], ["Br", "4j", 0, 0.2579, 0.5]], "relaxed_in": "r²SCAN", "starting_structure": "a calculated one from the Materials Project"}, "ground_state": {"method": "r²SCAN", "program": "our DFT code", "energy_above_hull_meV_per_atom": 2, "magnetic_order": "none"}, "notes_on_the_results": {"notes": ["At the level (0/−1) the hole is localised on a pair of Br that were 3.76 Å apart. Its energy is taken from the orbital that it empties, in the distorted cell with that orbital filled, since r²SCAN would spread it out, and moves with the valence-band top from r²SCAN to HSE06. It isn't known whether the defect can turn positive, since no starting structure put a second hole into the first one's distortion.", "At a charge of −1, it has 6 Br at 2.71 to 2.74 Å, where Mg had 6 Br at 2.68 Å. At a charge of 0 the defect has the localised hole. It is shared by two Br, which close from 3.76 to 3.02 Å and hold 48% of its orbital each.", "These energies put the crystal 2 meV per atom above its competing phases of other formulas, which is within the functional's error, so it is taken as level with them, which narrows the chemical potentials' range or fixes them.", "At a charge of 0 the defect can capture an electron from the conduction-band bottom, which frees 4.31 eV. The atoms then move, by 5.7 amu^½ Å in mass-weighted distance, and give 1.43 eV to phonons, so the emission peaks at 2.88 eV. Of that relaxation, 0.37 eV is the correction for the cell's size, mostly for the ions' polarisation beyond it. The motion and its forces are only those within the cell. By the forces that set off that motion, the phonons' mean energy is 26 meV, and so the Huang–Rhys factor is 55. That makes the band 0.45 eV wide at half its height in the cold, and 0.67 eV at 300 K. The two states' parabolas cross 1.4 eV up, which is the classical barrier to capture without light. Any error in HSE06's gap passes into these energies. Stiff modes rule the phonons' mean energy, so the Huang–Rhys factor is a lower bound. In our tests in GaN, this method's emission peaks were 0.15 to 0.9 eV too low.", "These further numbers aren't settled. A state at a charge of +1 isn't counted, since this method can't put a further, loosely held hole on the same footing as the trapped first one. If it is counted, then by r²SCAN's own states, at +2, +1, 0 and −1, without the trapped one, (+1/−1) lies 0.43 eV above the valence-band top.", "By this method a hole also traps itself in the perfect crystal, by 0.73 eV, so no more than the rest of its depth binds it to the defect.", "Br₂ is taken as no richer than at 1000 K and 1 bar, and all else is at 0 K. With the Fermi level less than 2.89 eV below the conduction-band bottom its energy is below zero, so it would form until it had pushed the Fermi level back.", "Only the nearest neighbours are listed, so longer bonds may be left out. HSE06 often makes so wide a gap too narrow, by a few tenths of an eV or, in the widest, by over 2 eV, so levels may lie further from one edge or both than is given, and one just inside the true gap may be missed. The edges' error also passes into the formation energies of charged states, and of those with a shallow or localised carrier.", "The remaining notes are on the crystal's structure and ground state.", "Learned potentials relaxed some other structures of this formula and put them higher, and DFT didn't calculate them, so one may still be lower."]}, "run_times": {"this_property": ["Our DFT code, r²SCAN single point (7 atoms, 54 k-points): 5 s on 4 vCPUs (Intel Xeon).", "Our DFT code, HSE06 single point with band energies (7 atoms, 45 k-points, bands at 1 k-point): 10 s on 16 vCPUs (Intel Xeon).", "Our DFT code, r²SCAN single point with band energies (7 atoms, 128 k-points, bands at 4 k-points): 6 s on 4 vCPUs (Intel Xeon).", "Our DFT code, r²SCAN DFPT Γ-point phonons, permittivity and Born charges with their ground state (7 atoms, 54 k-points, further k-points of its own for the field's response): 15 s on 16 vCPUs (AMD EPYC).", "pydefect, finite-size charge corrections, 20 runs: 2 to 4 s each on 4 vCPUs (AMD EPYC), summing to 53 s.", "Its runs, timed or not, include those on the perfect crystal, and any on an element, but not those behind its hull of competing phases."]}}